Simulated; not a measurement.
{"formula": "NaLa(SO4)2·H2O", "space_group": "P3_121", "property": "refractive index and optical absorption", "method": {"name": "r²SCAN by independent particles, moved to HSE06's gap, without excitons, local fields, phonons or spin–orbit coupling", "program": "dft", "known_error": "In our tests on 54 crystals with direct gaps over 1.2 eV, it missed the refractive index measured below the gap by 3% on average, while Abbe numbers were about a quarter too high, and absorption near the edge was often only half the measured."}, "notes": ["r²SCAN misplaces the f levels of La, so the transitions from or to them are unreliable.", "The onsets share the error of HSE06's gap. In our tests on 19 crystals other than halides to which it gave over 6 eV, HSE06 missed the measured gap, mostly an edge of absorption, by 0.65 eV on average, and was usually too narrow.", "The remaining notes are on the crystal's structure and ground state.", "The gap in r²SCAN is typically 20 to 30% too narrow, by our tests."], "caution": "Some of these results are doubtful; see the notes after them.", "values": {"refractive_index_at_long_wavelengths": 1.57, "electronic_permittivity": 2.47, "refractive_index_at_589_nm": 1.58, "refractive_index_at_589_nm_by_polarisation": {"across c": 1.57, "along c": 1.6}, "birefringence_at_long_wavelengths": 0.026, "birefringence_at_589_nm": 0.027, "abbe_number": 84, "onset_of_direct_absorption_at_1_per_μm_eV": 7.76, "onset_above_band_gap_eV": 0.02, "onset_of_direct_absorption_at_10_per_μm_eV": 7.87, "direct_absorption_at_589_nm_per_μm": 0, "efficiency_of_an_ideal_solar_cell_0.5_μm_thick_by_direct_absorption_percent": 0.0}, "measured": ["Measured: refractive index 1.564 (single crystal, at 589 nm, in the basal plane).", "Measured: refractive index 1.586 (single crystal, at 589 nm, along c)."], "structure": {"cell": {"a": 7.075, "c": 12.956}, "sites": [["Na", "3a", 0.4759, 0, "1/3"], ["La", "3b", 0.435, 0, "5/6"], ["H", "6c", 0.06, 0.9534, 0.5311], ["S", "6c", 0.0119, 0.4551, 0.413], ["O", "3b", 0.0762, 0, "5/6"], ["O", "6c", 0.1171, 0.6191, 0.8459], ["O", "6c", 0.1322, 0.3953, 0.9854], ["O", "6c", 0.1345, 0.64, 0.3412], ["O", "6c", 0.1607, 0.4068, 0.473]], "relaxed_in": "r²SCAN", "starting_structure": "a measured one from the Crystallography Open Database"}, "ground_state": {"method": "r²SCAN", "program": "dft", "energy_above_hull_meV_per_atom": 0, "magnetic_order": "none"}, "notes_on_the_results": {"notes": ["Every transition is moved up by 2.15 eV, which makes the least direct gap 7.74 eV, as in HSE06. That is also its band gap.", "The transition across r²SCAN's least direct gap, at Γ, is weak: its Kane energy 2|p|²/m is 0.09 eV, as a mean over polarisations (0.09 across c and 0.08 along c). Several states lie at each end, and the Kane energy is summed over those at one end. The first transition at that point whose mean Kane energy is 1 eV or more lies 1.81 eV higher.", "The polarisations' onsets lie close together: their spread, from where one reaches 1 per μm to where all do, is 0.03 eV.", "Up to 15 eV, the mean ε₂, smoothed, has peaks of 0.83 at 8.0 eV, 2.4 at 10.0 eV and 4.3 at 12.4 eV.", "Spin–orbit coupling, which is left out, narrows the band gap by 0.07 eV, and may move the onsets by as much.", "The remaining notes are on the crystal's structure and ground state.", "Learned potentials relaxed some other structures of this formula and put them higher, and DFT didn't calculate them, so one may still be lower."]}, "run_times": {"this_property": ["HSE06 single point with band energies (45 atoms, 18 k-points, bands at 2 k-points): 89 s on 16 vCPUs (AMD EPYC).", "r²SCAN single point with independent-particle optics (45 atoms, 36 k-points, 169 empty bands): 17 min on 4 vCPUs (AMD EPYC).", "r²SCAN single point with independent-particle optics (45 atoms, 36 k-points, 1 k-point for the optics, 123 empty bands): 19 s on 16 vCPUs (AMD EPYC).", "Together these used 95 vCPU-minutes."]}}